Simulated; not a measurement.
{"formula": "Ba4Bi3ZnO12", "space_group": "Im-3m", "property": "optical response and colour of a metal", "method": {"name": "r²SCAN", "program": "dft", "known_error": "In our tests on 21 metals, its reflectance near 633 nm missed the measured one by 4 percentage points in the median, but by 19 to 28 in copper, TiN and AuAl₂, and in an earlier test by 38 in VN."}, "notes": ["The spectrum is that of independent particles, without local fields or spin–orbit coupling. The free electrons' damping isn't calculated, but taken as 0.1 eV. The transitions between bands are smeared by 0.1 eV, and their lifetimes, which would smooth peaks and dips, are left out.", "A reflectance is a flat surface's at normal incidence, and the colour is that of its mirror reflection in daylight. They and ε are means over polarisations. The film is free-standing and has that mean ε, and the sunlight is AM1.5G. The sphere is far smaller than the wavelength, and a value for a range is a mean over photon energy.", "The lowest plasmon is taken as the first energy at which ε₁ rises through zero with an ε₂ under 2, or under 5 if that zero is sharp. The strongest peak of energy loss can lie far higher."], "caution": "The crystal's structure or ground state is in some doubt; see the notes after the results.", "structure": {"cell": {"a": 8.498}, "sites": [["Ba", "8c", 0.25, 0.25, 0.25], ["Bi", "6b", 0, 0.5, 0.5], ["Zn", "2a", 0, 0, 0], ["O", "12d", 0.25, 0, 0.5], ["O", "12e", 0.2523, 0, 0]], "relaxed_in": "r²SCAN", "starting_structure": "a calculated one from the Alexandria database"}, "values": {"unscreened_plasma_energy_of_free_electrons_eV": 2.63, "lowest_plasmon_eV": 1.13, "interband_onset_eV": 2.05, "width_of_clear_window_above_plasmon_eV": 0.91, "reflectance_percent": {"450 nm": 16, "550 nm": 19, "633 nm": 15, "650 nm": 14}, "permittivity_at_633_nm": {"ε1": 4.9, "ε2": 0.85}, "interband_ε2": {"0.5 eV": 0.0, "0.75 eV": 0.2, "1 eV": 0.82, "1.25 eV": 0.46, "1.5 eV": 0.2, "2 eV": 0.87, "3 eV": 2.5, "5 eV": 1.9}, "colour_CIELAB": {"L*": 49, "a*": -5, "b*": 3, "C*": 6}, "sunlight_absorbed_by_an_opaque_piece_percent": 78, "daylight_through_a_10_nm_film_percent": 78, "absorption_of_a_small_sphere_in_water_um2_per_um3": {"400 to 700 nm": 7.2, "700 to 1350 nm": 7.5}, "mean_interband_ε2_from_800_to_2500_nm": 0.38}, "ground_state": {"method": "r²SCAN", "program": "dft", "energy_above_hull_meV_per_atom": 0, "magnetic_order": "none"}, "notes_on_the_results": {"notes": ["With the transitions between bands, the lowest plasmon lies at 1.13 eV, where the mean ε₁ rises through zero and ε₂, with the free electrons' part, is 1.1.", "Up to 8 eV, the mean ε₂ of the transitions between bands has local peaks of 0.82 at 1.0 eV, 2.7 at 2.4 eV and 2.8 at 4.2 eV. It first reaches 1 at 2.05 eV. It stays under 1 from the plasmon up to 2.05 eV, which is a clear window of 0.91 eV.", "Between 0.5 and 5 eV, a small sphere of it in water absorbs with its most prominent peak at 0.85 eV, where its cross-section for each volume is 55 μm² per μm³ and ε is −3.5 + 1.7i. The sphere's plasmon needs ε₁ near −3.5 and a small ε₂.", "The remaining notes are on the crystal's structure and ground state.", "By the formula's charges, its Bi has a partly filled s shell, so in the real crystal those ions may split into two valences and open a gap. In our tests BaBiO₃, SrBiO₃ and BiO₂ were metals with one Bi site, but had gaps in lower forms with two."]}, "run_times": {"this_property": ["r²SCAN single point with independent-particle optics (20 atoms, 6×6×6 k-mesh, 198 bands, k·p interpolation between the k-points): 72 s on 4 vCPUs (AMD EPYC)."]}}